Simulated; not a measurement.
{"formula": "Ba2RhTeO6", "space_group": "R-3m", "property": "phonon spectrum", "method": {"name": "harmonic phonons by finite displacements in r²SCAN", "program": "Our DFT code for the forces and phonopy 4.13 for the interpolation, with our own scripts for the force constants and sums", "known_error": "In our tests of r²SCAN, 11 of 136 crystals with a measured structure had an imaginary mode, and in 7 crystals whose lowest mode was at 20i to 73i cm⁻¹, VASP's lay within 9 cm⁻¹ of it."}, "notes": ["The LO–TO splitting is from Born charges and ε∞ found by perturbation theory in our DFT code with r²SCAN.", "The optical frequencies at Γ are without the shift of the longitudinal modes.", "The zone's boundary is listed only where a wave doubles the cell.", "A negative frequency is an imaginary one.", "Wavevectors q are in the reciprocal axes of the conventional cell.", "The values leave out spin–orbit coupling."], "caution": "Some of these results are doubtful; see the notes after them.", "structure": {"cell": {"a": 5.84, "c": 30.12}, "sites": [["Ba", "6c", 0, 0, 0.1207], ["Ba", "6c", 0, 0, 0.2915], ["Rh", "6c", 0, 0, 0.411], ["Te", "3a", 0, 0, 0], ["Te", "3b", 0, 0, 0.5], ["O", "18h", 0.152, 0.848, 0.4604], ["O", "18h", 0.1667, 0.8333, 0.0398]], "relaxed_in": "r²SCAN", "starting_structure": "a calculated one from the Alexandria database"}, "values": {"has_imaginary_modes": null, "highest_frequency_cm-1": 682, "optical_frequencies_at_gamma_cm-1": [55, 55, 59, 59, 60, 68, 68, 77, 83, 94, 94, 105, 105, 107, 107, 125, 125, 160, 160, 170, 175, 195, 204, 204, 221, 221, 229, 241, 241, 248, 249, 276, 276, 295, 308, 312, 312, 323, 323, 331, 387, 387, 399, 399, 460, 474, 474, 549, 570, 570, 570, 594, 594, 594, 594, 633, 663], "highest_longitudinal_frequency_at_gamma_cm-1": 682, "frequencies_at_zone_boundary_cm-1": {"q = (0, 0, 3/2)": [15, 15, 44, 44, 56, 59, 59, 70, 75, 81, 90, 90, 99, 104, 104, 104, 104, 110, 126, 126, 134, 134, 157, 157, 206, 206, 212, 215, 215, 243, 243, 246, 262, 274, 278, 278, 290, 312, 312, 329, 332, 332, 369, 369, 410, 410, 461, 463, 474, 474, 570, 572, 572, 579, 585, 585, 601, 601, 633, 682], "q = (0, 1/2, 1)": [38, 53, 57, 62, 67, 69, 70, 76, 78, 82, 93, 96, 104, 110, 110, 127, 135, 143, 143, 148, 163, 168, 172, 174, 187, 196, 214, 225, 226, 245, 255, 257, 258, 262, 270, 271, 302, 312, 320, 322, 323, 341, 358, 383, 400, 407, 426, 439, 476, 478, 541, 568, 569, 591, 595, 601, 605, 627, 631, 642], "q = (1/2, 0, 1/2)": [52, 57, 58, 65, 65, 68, 76, 77, 78, 84, 91, 95, 102, 107, 110, 119, 129, 134, 141, 142, 167, 168, 170, 178, 188, 199, 201, 217, 239, 241, 248, 253, 254, 259, 274, 297, 320, 325, 325, 328, 335, 343, 356, 367, 389, 413, 415, 446, 476, 477, 540, 568, 571, 584, 600, 603, 606, 628, 630, 640]}, "dispersion_cm-1": {"(ζ, 0, 0)": {"ζ = 0": [0, 0, 0, 55, 55, 59, 60, 63, 68, 69, 77, 83, 94, 94, 105, 105, 107, 120, 125, 140, 160, 160, 170, 175, 195, 204, 206, 221, 226, 229, 241, 248, 249, 269, 276, 276, 295, 308, 312, 321, 323, 323, 331, 387, 387, 399, 427, 460, 474, 533, 549, 570, 570, 570, 594, 594, 594, 624, 633, 663], "ζ = 1/8*": [-10, 21, 39, 51, 54, 60, 65, 68, 77, 79, 80, 88, 94, 97, 103, 104, 108, 123, 126, 140, 156, 157, 173, 178, 197, 203, 204, 221, 225, 232, 242, 251, 251, 266, 275, 280, 295, 311, 313, 323, 324, 326, 335, 385, 389, 401, 425, 455, 474, 528, 538, 570, 571, 575, 591, 596, 600, 626, 634, 661], "ζ = 3/4*": [44, 44, 50, 55, 61, 63, 65, 76, 82, 88, 88, 96, 97, 99, 103, 115, 119, 126, 128, 130, 146, 161, 168, 170, 194, 208, 211, 216, 226, 240, 243, 250, 259, 271, 271, 287, 301, 307, 322, 324, 328, 338, 360, 369, 392, 408, 412, 451, 475, 500, 540, 570, 572, 584, 588, 601, 604, 625, 633, 659], "ζ = 3/2": [38, 53, 57, 62, 67, 69, 70, 76, 78, 82, 93, 96, 104, 110, 110, 127, 135, 143, 143, 148, 163, 168, 172, 174, 187, 196, 214, 225, 226, 245, 255, 257, 258, 262, 270, 271, 302, 312, 320, 322, 323, 341, 358, 383, 400, 407, 426, 439, 476, 478, 541, 568, 569, 591, 595, 601, 605, 627, 631, 642]}, "(ζ, ζ, 0)": {"ζ = 0": [0, 0, 0, 55, 55, 59, 60, 63, 68, 69, 77, 83, 94, 94, 105, 105, 107, 120, 125, 140, 160, 160, 170, 175, 195, 204, 206, 221, 226, 229, 241, 248, 249, 269, 276, 276, 295, 308, 312, 321, 323, 323, 331, 387, 387, 399, 427, 460, 474, 533, 549, 570, 570, 570, 594, 594, 594, 624, 633, 663], "ζ = 1/12*": [-9, 25, 45, 50, 57, 60, 64, 68, 78, 79, 83, 89, 95, 96, 103, 103, 110, 123, 126, 140, 155, 156, 173, 180, 198, 202, 204, 221, 225, 233, 242, 252, 253, 265, 277, 280, 295, 311, 314, 323, 325, 328, 335, 385, 389, 401, 424, 453, 474, 527, 534, 570, 571, 576, 592, 594, 603, 626, 634, 660], "ζ = 1/3*": [48, 53, 55, 65, 67, 67, 70, 73, 85, 87, 95, 101, 107, 116, 125, 127, 130, 135, 144, 151, 156, 162, 173, 179, 196, 197, 204, 221, 237, 238, 256, 256, 258, 265, 277, 283, 306, 314, 321, 335, 335, 342, 353, 381, 389, 409, 432, 435, 479, 501, 502, 565, 580, 581, 596, 598, 624, 625, 630, 634], "ζ = 1/2": [38, 53, 57, 62, 67, 69, 70, 76, 78, 82, 93, 96, 104, 110, 110, 127, 135, 143, 143, 148, 163, 168, 172, 174, 187, 196, 214, 225, 226, 245, 255, 257, 258, 262, 270, 271, 302, 312, 320, 322, 323, 341, 358, 383, 400, 407, 426, 439, 476, 478, 541, 568, 569, 591, 595, 601, 605, 627, 631, 642]}, "(0, 0, ζ)": {"ζ = 0": [0, 0, 0, 55, 55, 59, 59, 67, 69, 77, 83, 94, 94, 94, 105, 105, 107, 107, 125, 125, 160, 160, 170, 177, 195, 204, 204, 221, 221, 229, 241, 241, 249, 276, 276, 292, 308, 311, 312, 312, 323, 323, 387, 387, 399, 399, 460, 465, 474, 474, 570, 570, 570, 579, 594, 594, 594, 594, 633, 682], "ζ = 5/8*": [-9, -9, 34, 55, 55, 57, 57, 68, 76, 78, 83, 93, 93, 96, 105, 105, 106, 106, 125, 125, 157, 158, 158, 163, 203, 205, 205, 219, 219, 240, 242, 242, 248, 277, 277, 290, 296, 313, 313, 322, 325, 325, 380, 380, 404, 404, 460, 464, 474, 474, 570, 571, 571, 579, 589, 589, 599, 599, 633, 682], "ζ = 3/4": [-8, -8, 39, 53, 53, 57, 57, 68, 76, 81, 83, 93, 93, 98, 105, 105, 106, 106, 125, 125, 153, 157, 158, 158, 205, 205, 206, 218, 218, 242, 242, 244, 247, 277, 277, 288, 294, 313, 313, 323, 326, 326, 378, 378, 406, 406, 460, 464, 474, 474, 570, 571, 571, 579, 588, 588, 599, 599, 633, 682], "ζ = 3/2": [15, 15, 44, 44, 56, 59, 59, 70, 75, 81, 90, 90, 99, 104, 104, 104, 104, 110, 126, 126, 134, 134, 157, 157, 206, 206, 212, 215, 215, 243, 243, 246, 262, 274, 278, 278, 290, 312, 312, 329, 332, 332, 369, 369, 410, 410, 461, 463, 474, 474, 570, 572, 572, 579, 585, 585, 601, 601, 633, 682]}}, "density_of_states": {"bin_width_cm-1": 40, "percent_of_modes": [1, 13, 12, 9, 7, 6, 10, 6, 7, 3, 4, 3, 2, 2, 8, 6, 1, 0], "percent_imaginary": "<0.1"}, "mean_frequency_cm-1": null, "zero_point_energy_meV_per_atom": null, "vibrational_entropy_J_per_K_mol_atoms": null, "isochoric_heat_capacity_J_per_K_mol_atoms": null}, "ground_state": {"method": "r²SCAN", "program": "our DFT code", "energy_above_hull_meV_per_atom": 87, "magnetic_order": "none"}, "notes_on_the_results": {"notes": ["The force constants are from frozen waves at 4 distinct wavevectors, on a superlattice that is at least 11 Å across. One more wave was calculated, where the interpolation was imaginary.", "It isn't settled whether any mode is imaginary. The lowest calculated mode is 8i cm⁻¹ at q = (0, 0, 3/4). That mode's stiffness is within the calculation's noise of zero. It has 41% of its kinetic energy on Ba, 22% on O, 20% on Te and 18% on Rh, and moves the atoms mostly perpendicular to c. O moves furthest.", "The sums over the modes don't count as values, since they need every mode to be real, which is in doubt. With every imaginary mode taken as a real one of the same size, the sums over the zone give a mean frequency of 277 cm⁻¹, a zero-point energy of 51.4 meV per atom, and at 298 K an entropy of 26.7 and a heat capacity of 20.8 J/(K·mol of atoms). The lowest gap in the spectrum runs from 465 to 474 cm⁻¹.", "The dispersion's lines are in the reciprocal axes of the conventional cell, and run from Γ up to the wave that doubles the primitive cell. A point with * is interpolated, which is least sure for the lowest branches, and can make a real mode imaginary. At ζ = 0 the longitudinal modes have their shift for that direction. A mode with * that lies below the lowest calculated one may be the interpolation's own error. Here the interpolation may well make the lowest modes too soft.", "The remaining notes are on the crystal's structure and ground state.", "In our tests on compounds of Rh, Ir, Pd, Pt or Au with oxygen or a halogen, so narrow a gap in r²SCAN was typically 45 to 65% narrower than HSE06's, which may itself be too wide."]}, "run_times": {"this_property": ["Our DFT code, r²SCAN single point, 73 runs: from 12 s (20 atoms, 256 k-points) to 4.2 min (80 atoms, 49 k-points) on 16 vCPUs (Intel Xeon), summing to 2.4 h.", "Our DFT code, r²SCAN single point (20 atoms, 196 k-points): 57 s on 4 vCPUs (Intel Xeon).", "Our DFT code, r²SCAN DFPT permittivity and Born charges with their ground state (20 atoms, 81 k-points, 392-point k-mesh for the density and further k-points of its own for the field's response): 1.8 min on 16 vCPUs (Intel Xeon).", "phonopy, phonon spectrum and thermal properties from given force constants (20 atoms): 5 s on 4 vCPUs (AMD EPYC).", "phonopy, phonon density of states from given force constants (20 atoms): 4 s on 4 vCPUs (AMD EPYC).", "phonopy, phonon dispersion from given force constants (20 atoms): 2 s on 4 vCPUs (AMD EPYC).", "Together these used 39 vCPU-hours."]}}